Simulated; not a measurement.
{"formula": "Ba8Pd5Au", "space_group": "I-4", "property": "plasma frequency and Fermi velocity", "method": {"name": "r²SCAN", "program": "The DFT code and BoltzTraP2 26.3.1", "known_error": "In our tests on 28 metals, its plasma frequencies missed the measured ones by 13% in the median and were mostly too high, most of all in the magnets Fe and FeSn, at 1.7 and 2.6 times the measured."}, "notes": ["BoltzTraP2 interpolated the bands from 3504 irreducible k-points. The sums over the Fermi surface are at 300 K, without spin–orbit coupling. The plasma frequency is Drude's, unscreened. All electrons are taken to have one mean free path λ, which isn't calculated. Correlations that make electrons heavier are left out."], "structure": {"cell": {"a": 9.887, "c": 9.804}, "sites": [["Ba", "8g", 0.0601, 0.3097, 0.9349], ["Ba", "8g", 0.0653, 0.1825, 0.3158], ["Pd", "2a", 0, 0, 0], ["Pd", "8g", 0.1277, 0.2482, 0.6259], ["Au", "2c", 0, 0.5, 0.25]], "relaxed_in": "r²SCAN", "starting_structure": "a calculated one from the Alexandria database"}, "values": {"plasma_frequency_eV": 1.96, "rms_fermi_velocity_1e5_m_per_s": 2.55, "resistivity_times_mean_free_path_1e-16_ohm_m2": 39.1, "lowest_plasma_frequency_eV": 1.95, "highest_plasma_frequency_eV": 1.96, "resistivity_times_mean_free_path_along_best_axis_1e-16_ohm_m2": 39.0, "resistivity_times_mean_free_path_along_worst_axis_1e-16_ohm_m2": 39.4}, "ground_state": {"method": "r²SCAN", "program": "dft", "energy_above_hull_meV_per_atom": 17, "magnetic_order": "none"}, "notes_on_the_results": {"notes": ["The plasma frequency is 1.96 eV in the ab plane and 1.95 along c, with a root mean square of 1.96. On their own k-mesh, these sums have 0.77 states per eV and atom at the Fermi level.", "The resistivity times λ is 39.0 × 10⁻¹⁶ Ω m² in the ab plane and 39.4 along c, with a harmonic mean of 39.1."]}, "run_times": {"this_property": ["r²SCAN single point with band energies, 15 runs (14 atoms, 96 k-points): from 13 s (bands at 32 k-points) to 4.0 min (bands at 876 k-points) on 16 vCPUs, summing to 21 min.", "BoltzTraP2, band interpolation and Boltzmann transport, 5 runs (14 atoms, 6 bands): from 2 s (32 irreducible k-points) to 12 s (1,155 irreducible k-points) on 4 vCPUs (AMD EPYC), summing to 24 s.", "BoltzTraP2, band interpolation and Boltzmann transport (14 atoms, 6 bands, 3,504 irreducible k-points): 37 s on 32 vCPUs (Intel Xeon).", "Together these used 5.9 vCPU-hours."]}}